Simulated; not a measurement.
{"formula": "HfP2Se6", "space_group": "R3", "property": "large polarons", "method": {"name": "r²SCAN+rVV10, by Fröhlich's model and Feynman's solution of it, from the band masses, the Born charges and the vibrations at Γ, with the response to a field in r²SCAN", "program": "dft", "known_error": "In our tests on six simple semiconductors and halides, the electrons' coupling lay within 20% of the value that follows from measurements in five (listed by Devreese, arXiv:cond-mat/0004497) and was half of it in CuCl (whose measured phonon we took from memory), and holes, edges of d or f bands and compounds of Pb, Bi or Po weren't tested."}, "notes": ["Spin–orbit coupling is left out. Where an edge is made of the levels of Hf or Se, other than s levels, it can change that carrier's mass severalfold, and the other values change with the mass.", "Masses are in electron masses, at the polar phonons' energy from each band edge, and α is the Fröhlich coupling. The model leaves out short-range forces, which can trap a carrier whatever its α.", "Here k is in the reciprocal vectors of the cell that is given.", "The remaining notes are on the crystal's structure and ground state.", "The gap in r²SCAN+rVV10 is typically 20 to 30% too narrow, by our tests."], "values": {"electron_frohlich_coupling": 0.884, "electron_polaron_binding_meV": 24, "electron_polaron_mass_m_e": 1.6, "hole_frohlich_coupling": null, "hole_polaron_binding_meV": null, "hole_polaron_mass_m_e": null, "mean_longitudinal_polar_phonon_meV": 27}, "structure": {"cell": {"a": 6.446, "c": 20.14}, "sites": [["Hf", "3a", 0, 0, 0], ["P", "3a", 0, 0, 0.2774], ["P", "3a", 0, 0, 0.3871], ["Se", "9b", 0.0059, 0.3609, 0.7517], ["Se", "9b", 0.0091, 0.6427, 0.5801]], "relaxed_in": "r²SCAN+rVV10", "starting_structure": "a calculated one from the Open Quantum Materials Database"}, "ground_state": {"method": "r²SCAN+rVV10", "program": "dft", "energy_above_hull_meV_per_atom": 0, "magnetic_order": "none"}, "notes_on_the_results": {"notes": ["ε∞ is 7.21 and ε₀ is 9.86, and 1/ε∞ − 1/ε₀, as a mean over directions, is 0.0352. The longitudinal polar modes that screen most lie between 12 and 56 meV. One mean stands for them only roughly.", "Electrons, at a point near k = (0.29, 0.24, 0.13): the conductivity mass is 1.3, and α uses ⟨√m⟩² = 1.2. Summed over the polar modes, α is 0.88, and with a mean phonon of 27 meV the length √(ħ/2mω) is 10.8 Å. The polaron is bound by 24.3 meV, and its mass is 1.6. With the band's anisotropy, the coupling adds to the polaron's mass, to first order, as α = 0.98 would in a round band. By direction and band, the masses run from about 0.69 to 2.2 or more, so one mass stands for them only roughly.", "Holes, at a point near k = (0.6, −0.3, 0.99): the conductivity mass is 1.4, and α uses ⟨√m⟩² = 1.5. Summed over the polar modes, α is 0.98, and with a mean phonon of 27 meV the length √(ħ/2mω) is 9.6 Å. The polaron is bound by 26.8 meV, and its mass is 1.8. With the band's anisotropy, the coupling adds to the polaron's mass, to first order, as α = 1.28 would in a round band. By direction and band, the masses run from about 0.69 to 18 or more, so one mass stands for them only roughly. The band is no ellipsoid, and by a rough estimate its warping could change the polaron's mass by a tenth to a fifth. None of these numbers for the holes counts as a value, since in some directions their band turns back short of the energy at which its mass is fitted, so that the fitted masses jump from one direction to the next.", "Each band within 0.12 eV of an edge is calculated out to 0.4 Å⁻¹ from it, and interpolated smoothly between the calculated directions. The conductivity mass is from the carriers' mean squared speed in those bands, by Boltzmann's weights. Their kT is set to two fifths of the phonons' energy, so that a parabolic band's current would be carried at that energy.", "For the coupling and the range of masses, a band is taken as a parabola in each direction, which understates α and the polaron's mass where it flattens further out. Where it doesn't reach the phonons' energy, the parabola is fitted where it comes nearest to that, and is rough. In the coupling, a split-off band counts by its Boltzmann factor at 300 K, or is left out if it's over 0.04 eV away and flat in some direction. A polaron's mass is the conductivity mass times the factor that Feynman's whole solution gives for the ellipsoid that best fits its band."]}, "run_times": {"this_property": ["r²SCAN+rVV10 finite-difference Γ-point phonons with their ground state (9 atoms, 81 k-points): 74 s on 16 vCPUs (AMD EPYC).", "r²SCAN DFPT permittivity and Born charges with their ground state (9 atoms, 81 k-points, further k-points of its own for the field's response): 28 s on 16 vCPUs (AMD EPYC).", "r²SCAN+rVV10 single point with band energies, 2 runs (9 atoms, 50 k-points, bands at 393 k-points): 25 to 27 s each on 16 vCPUs (AMD EPYC).", "r²SCAN+rVV10 single point with band energies, 2 runs (9 atoms, 50 k-points, bands at 1 k-point): 10 to 11 s each on 4 vCPUs (AMD EPYC).", "Together these used 42 vCPU-minutes."]}}